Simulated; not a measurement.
{"formula": "SrLa2YS4", "space_group": "P2/m", "property": "relaxed structure and formation energy", "method": {"name": "r²SCAN", "program": "dft", "known_error": "On compounds other than oxides and halides in our tests, it missed measured formation enthalpies by 0.06 eV per atom and volumes by 1.6% on average. Its competing phases and elements may have used any of our builds. Put on one zero, their energies agreed within 0.13 meV per atom in nine of ten, but about one magnetic run in fifty ended in another state."}, "notes": ["A learned potential took the relaxation's first steps, and DFT finished it. No distortion of lower symmetry was looked for, except any that an order of spins or orbitals brings, so the crystal may be unstable against one.", "The hull is built from a list of measured and predicted phases of these elements, in the same method. Most of those were relaxed by a learned potential and then loosely by DFT, which in a few left the potential's cell as it was.", "In our tests the cohesive energies of 22 transition metals missed by 0.4 eV per atom on average, and a compound carries its elements' errors in proportion.", "The states at the Fermi level are averaged over about 0.1 eV.", "A label such as La1 counts that element's sites, in the structure's order.", "Our list of phases has no other structure of this formula, so none was compared."], "values": {"formation_energy_eV_per_atom": -2.354, "energy_above_hull_meV_per_atom": 48, "cohesive_energy_eV_per_atom": 5.55, "band_gap_eV": 0.0, "states_at_fermi_level_per_eV_per_atom": 0.43, "unenhanced_sommerfeld_coefficient_mJ_per_K2_per_mol_of_atoms": 1.02, "density_g_per_cm3": 4.9, "volume_Å3_per_atom": 24.67, "magnetic_order": "none", "dimensions_of_bonding": 3, "is_polar": false, "nearest_neighbours_Å": {"Y–S": 2.82, "La–S": 2.91, "Sr–S": 2.91}, "neighbours": {"Sr": "6 S (2 at 2.91 and 4 at 2.92 Å) [SrS₆ octahedron, angles 87 to 93°]", "La1": "6 S at 3.00 Å [LaS₆ octahedron, angles 86 to 94°]", "La2": "6 S at 2.91 Å [LaS₆ octahedron, angles 86 to 94°]", "Y": "6 S (2 at 2.82 and 4 at 2.83 Å) [YS₆ octahedron]", "S1": "2 Y at 2.83 Å, 1 Sr at 2.91 Å and 3 La (1 at 2.91 and 2 at 3.00 Å)", "S2": "1 Y at 2.82 Å, 3 La (2 at 2.91 and 1 at 3.00 Å) and 2 Sr at 2.92 Å"}, "lowest_mixture_of_other_formulas": [{"formula": "LaYS2", "space_group": "R-3m", "share_of_atoms": 0.5, "formation_energy_eV_per_atom": -2.354, "structure_is_by_analogy": true}, {"formula": "LaS", "space_group": "Fm-3m", "share_of_atoms": 0.25, "formation_energy_eV_per_atom": -2.435, "structure_is_from": "the Materials Project"}, {"formula": "SrS", "space_group": "Fm-3m", "share_of_atoms": 0.25, "formation_energy_eV_per_atom": -2.464, "structure_is_from": "the Materials Project"}], "energy_above_that_mixture_meV_per_atom": 48}, "structure": {"cell": {"a": 7.127, "b": 4.093, "c": 7.158, "beta": 109.08}, "sites": [["Sr", "1a", 0, 0, 0], ["La", "1f", 0, 0.5, 0.5], ["La", "1g", 0.5, 0, 0.5], ["Y", "1e", 0.5, 0.5, 0], ["S", "2m", 0.2645, 0, 0.7649], ["S", "2n", 0.2582, 0.5, 0.2426]], "relaxed_in": "r²SCAN", "before_relaxation": {"source": "a calculated one from the Alexandria database", "space_group": "P2/m", "cell": {"a": 7.133, "b": 4.093, "c": 7.158, "beta": 109.06}, "sites": [["Sr", "1a", 0, 0, 0], ["La", "1f", 0, 0.5, 0.5], ["La", "1g", 0.5, 0, 0.5], ["Y", "1e", 0.5, 0.5, 0], ["S", "2m", 0.2634, 0, 0.7632], ["S", "2n", 0.2584, 0.5, 0.2443]]}}, "notes_on_the_results": {"notes": ["Through its 6 S, Sr shares edges with 2 Sr, 6 La and 4 Y, and corners with 6 La. Through its 6 S, La1 shares edges with 4 Sr, 6 La and 2 Y, and corners with 6 Y. Through its 6 S, La2 shares edges with 2 Sr, 6 La and 4 Y, and corners with 6 Sr. Through its 6 S, Y shares edges with 4 Sr, 6 La and 2 Y, and corners with 6 La.", "The formation energy is relative to fcc Sr (ferromagnetic in r²SCAN, unlike the real metal; the moments lower that metal by about 8 meV per Sr atom), double hcp La, hcp Y (ferromagnetic in r²SCAN, unlike the real metal; the moments lower that metal by about 40 meV per Y atom) and orthorhombic S₈.", "No lower state came from starting with parallel or opposed spins."]}, "run_times": {"relaxation_and_ground_state": ["The learned potential PET-MAD, first guess at the structure, which DFT may not use (8 atoms): 12 s on 4 vCPUs (Intel Xeon).", "r²SCAN single point, 9 runs (8 atoms): from 10 s (200 k-points, light settings) to 25 s (54 k-points, spin-polarised) on 4 vCPUs (AMD EPYC), summing to 2.6 min.", "r²SCAN single point, 5 runs: from 10 s (8 atoms, 420 k-points) to 20 s (16 atoms, 100 k-points, spin-polarised, light settings) on 16 vCPUs (AMD EPYC), summing to 76 s.", "r²SCAN relaxation, 2 runs (8 atoms, 4 steps): 9 s (224 k-points) and 16 s (420 k-points) on 16 vCPUs (AMD EPYC).", "r²SCAN single point with band energies (8 atoms, 240 k-points, bands at 324 k-points): 10 s on 16 vCPUs (AMD EPYC).", "Together these used 41 vCPU-minutes."]}}